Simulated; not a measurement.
{"material": "amorphous Hf₄₄Si₃₈Zr₁₈ oxynitride with 28% N", "family": "amorphous high-κ oxides", "design": {"base": "Hf", "second": "Zr", "second_percent": 18, "third": "Si", "third_percent": 38, "fourth": null, "fourth_percent": 0, "nitrogen": 28}, "nominal_atomic_percent": {"Hf": 15.97, "N": 17.83, "O": 45.86, "Si": 13.8, "Zr": 6.54}, "method": "One cell of this glass, which learned potentials quenched from the melt and DFT then relaxed. One cell's values scatter about the glass's. Springs kept the hot anions from pairing. So fast a quench leaves more disorder than a real glass has, and the composition may really crystallise or unmix. VASP then calculated the cells in r²SCAN+rVV10 at one k-point, without spin. A cell counts as relaxed if no force is over 0.15 eV/Å. A learned potential proposes how the ions follow a strain or a field, and directions in which it slides are pinned. That can leave one cell's modulus a fifth too high. The moduli are Voigt's averages, an upper bound. Neighbours are counted within 1.32 times the cation's usual distance to its three nearest anions, and their means are over the cations. The mean bond length averages each kind of bond's median. The formation energy is from the elements' crystals and molecules, whose runs had their own cutoff and k-meshes, with no correction. The electrons' responses are plain r²SCAN's. The spectrum is of independent electrons on a finer mesh, with the empty bands raised by HSE06's shift. Tauc's line is fitted where α is 30,000 to 200,000 per cm, and no gap is given where it ends well below the cells' lowest transitions. The index is at 633 nm, from ε∞ in a finite field, with that spectrum's dispersion.", "check_against_measurements": {"summary": "Against measurements on dense films and bulk glasses of oxides and oxynitrides, this method's mean error, and its root-mean-square error in a change, were: density 1% low and 5% (45 cases); Young's modulus 18% low and 21% (29 cases); index 1% high and 3% (34 cases); dielectric constant κ 3% low and 37% (76 cases); Tauc gap 13% low and 23% (31 cases, and 1 with no value). Over amorphous materials of all sorts, they were 1% high and 2% for 50 bond lengths, and 1% high and 13% for 53 coordination numbers. No formation energy or thermal conductivity was compared.", "properties": {"density": {"bar": "met", "least_change_taken_as_resolved": "12%"}, "Young's modulus": {"bar": "missed, with an error in a change of 21% (23% among films), against a bar of 11% and 64% for predicting no change", "least_change_taken_as_resolved": "26%"}, "refractive index": {"bar": "missed, with an error in a change of 4.1% among films, against a bar of 3.5% and 19% for predicting no change", "least_change_taken_as_resolved": "7%"}, "dielectric constant κ": {"bar": "missed, with an error in a change of 37% (45% among films), against a bar of 15% and 90% for predicting no change", "least_change_taken_as_resolved": "57%"}, "Tauc gap": {"bar": "missed, with an error in a change of 23%, against a bar of 9% and 39% for predicting no change", "least_change_taken_as_resolved": "26%"}, "mean bond length": {"bar": "missed, with an error in a change of 2.7% among films, against a bar of 2% and 22% for predicting no change", "least_change_taken_as_resolved": "4%"}, "mean coordination number": {"bar": "missed, with an error in a change of 13% (15% among films), against a bar of 10% and 69% for predicting no change", "least_change_taken_as_resolved": "17%"}}}, "atoms_in_the_cell": {"Hf": 16, "N": 18, "O": 45, "Si": 14, "Zr": 6}, "density_g_per_cm3": 6.511, "youngs_modulus_gpa": 131.241, "mean_coordination": 5.222, "mean_bond_length_angstrom": 1.994, "formation_energy_ev_per_atom": -2.79, "static_dielectric_constant": 17.42, "refractive_index": 2.099, "tauc_gap_ev": 4.239, "bulk_modulus_gpa": 109.872, "shear_modulus_gpa": 50.441, "electronic_dielectric_constant": 4.243, "hse06_gap_between_levels_at_gamma_ev": 4.317, "failures": [], "structure_from_the_learned_potential": {"cubic_cell_side_angstrom": 10.68, "positions_angstrom": {"Hf": [[0.913, 10.532, 1.508], [6.863, 0.555, 3.87], [0.972, 3.46, 6.579], [9.021, 2.127, 2.022], [4.157, 2.053, 1.191], [4.77, 6.818, 2.514], [7.357, 3.346, 9.862], [9.327, 8.17, 6.161], [2.996, 0.914, 8.489], [5.802, 4.936, 5.263], [4.18, 3.941, 8.4], [3.561, 1.57, 4.843], [3.639, 7.777, 7.693], [10.283, 8.192, 10.501], [9.011, 9.006, 2.827], [9.718, 5.388, 1.437]], "N": [[4.102, 5.536, 7.0], [7.489, 5.351, 9.365], [6.956, 6.301, 6.346], [5.988, 2.892, 8.196], [1.839, 4.906, 5.092], [0.974, 0.933, 7.873], [0.067, 9.642, 6.111], [1.628, 2.326, 4.979], [4.351, 8.779, 1.35], [8.102, 4.11, 1.26], [1.454, 8.763, 0.653], [6.978, 2.243, 2.87], [0.661, 1.159, 10.645], [10.68, 6.057, 10.405], [3.292, 7.51, 9.742], [9.962, 4.732, 5.728], [4.292, 6.066, 4.34], [3.638, 2.701, 3.185]], "O": [[7.125, 9.63, 2.338], [8.773, 0.158, 8.309], [0.307, 5.337, 3.09], [9.326, 3.285, 3.637], [2.703, 2.967, 7.539], [8.88, 3.271, 8.448], [4.373, 0.96, 6.943], [10.626, 3.465, 1.365], [3.46, 5.923, 1.408], [9.83, 2.174, 5.973], [8.223, 8.504, 4.578], [2.249, 10.625, 4.837], [5.845, 7.42, 8.682], [6.32, 10.219, 9.252], [2.435, 9.449, 7.48], [5.099, 8.438, 6.55], [4.815, 10.664, 3.751], [0.864, 5.171, 7.775], [5.651, 3.428, 0.857], [5.457, 0.578, 0.995], [8.537, 1.808, 10.666], [8.205, 8.716, 9.97], [6.714, 1.072, 5.819], [9.423, 6.839, 7.595], [9.713, 9.884, 1.084], [6.171, 7.058, 0.675], [0.463, 1.52, 2.803], [2.477, 7.295, 6.065], [0.583, 3.45, 9.576], [8.909, 0.467, 3.597], [3.716, 2.269, 9.812], [0.324, 9.528, 3.402], [2.324, 3.132, 1.096], [9.276, 7.341, 1.716], [7.568, 3.776, 5.719], [2.504, 4.962, 9.741], [6.207, 5.018, 3.091], [3.293, 8.491, 3.539], [4.878, 5.362, 9.895], [0.141, 9.014, 8.76], [0.068, 7.216, 4.905], [4.972, 3.019, 5.693], [7.594, 8.819, 7.316], [2.914, 0.249, 2.028], [3.369, 10.179, 9.875]], "Si": [[6.685, 3.76, 2.127], [0.869, 5.083, 9.357], [3.464, 6.037, 10.474], [3.88, 9.786, 2.689], [0.98, 2.734, 0.318], [7.746, 9.697, 8.745], [0.832, 9.927, 7.615], [3.172, 5.852, 5.586], [3.031, 8.851, 0.078], [9.046, 3.417, 5.187], [5.735, 1.953, 6.788], [6.396, 7.671, 7.112], [0.314, 5.616, 4.71], [6.28, 6.341, 9.891]], "Zr": [[6.199, 9.531, 0.493], [1.663, 8.739, 4.819], [1.723, 3.4, 3.191], [8.429, 5.194, 7.451], [0.208, 0.776, 4.746], [9.925, 1.563, 9.04]]}}, "structure_relaxed_by_dft": {"cubic_cell_side_angstrom": 10.674, "positions_angstrom": {"Hf": [[0.901, 10.521, 1.515], [6.861, 0.551, 3.854], [0.962, 3.419, 6.61], [9.029, 2.121, 2.022], [4.149, 2.048, 1.194], [4.747, 6.828, 2.532], [7.345, 3.347, 9.871], [9.34, 8.172, 6.178], [3.014, 0.912, 8.476], [5.795, 4.932, 5.251], [4.18, 3.941, 8.404], [3.549, 1.561, 4.867], [3.656, 7.773, 7.682], [10.274, 8.179, 10.488], [9.005, 8.988, 2.816], [9.719, 5.379, 1.44]], "N": [[4.104, 5.548, 6.998], [7.487, 5.355, 9.364], [6.968, 6.299, 6.324], [5.987, 2.9, 8.187], [1.83, 4.889, 5.097], [0.976, 0.953, 7.866], [0.088, 9.643, 6.098], [1.619, 2.32, 4.986], [4.334, 8.772, 1.353], [8.1, 4.107, 1.262], [1.444, 8.746, 0.659], [6.978, 2.25, 2.868], [0.616, 1.171, 10.661], [0.01, 6.049, 10.399], [3.292, 7.508, 9.732], [9.949, 4.719, 5.739], [4.266, 6.048, 4.338], [3.632, 2.693, 3.195]], "O": [[7.11, 9.599, 2.346], [8.761, 0.161, 8.292], [0.288, 5.356, 3.101], [9.366, 3.262, 3.644], [2.72, 2.955, 7.517], [8.87, 3.272, 8.458], [4.384, 0.951, 6.929], [10.62, 3.476, 1.366], [3.454, 5.926, 1.412], [9.82, 2.162, 5.988], [8.243, 8.523, 4.593], [2.254, 10.609, 4.81], [5.826, 7.41, 8.641], [6.304, 10.209, 9.245], [2.453, 9.465, 7.493], [5.1, 8.448, 6.511], [4.811, 0.002, 3.747], [0.886, 5.166, 7.759], [5.645, 3.424, 0.859], [5.438, 0.554, 1.018], [8.5, 1.802, 10.666], [8.203, 8.712, 9.954], [6.716, 1.071, 5.802], [9.425, 6.829, 7.607], [9.705, 9.864, 1.081], [6.155, 7.086, 0.653], [0.47, 1.509, 2.796], [2.469, 7.297, 6.067], [0.586, 3.448, 9.564], [8.904, 0.462, 3.565], [3.721, 2.275, 9.803], [0.322, 9.515, 3.394], [2.327, 3.126, 1.101], [9.272, 7.326, 1.703], [7.555, 3.774, 5.702], [2.513, 4.949, 9.732], [6.196, 5.032, 3.089], [3.324, 8.486, 3.541], [4.88, 5.364, 9.885], [0.135, 9.015, 8.741], [0.069, 7.208, 4.921], [4.973, 3.025, 5.688], [7.594, 8.812, 7.312], [2.9, 0.252, 2.02], [3.347, 10.193, 9.892]], "Si": [[6.684, 3.765, 2.13], [0.88, 5.086, 9.34], [3.463, 6.036, 10.47], [3.886, 9.799, 2.678], [0.982, 2.738, 0.323], [7.736, 9.694, 8.734], [0.842, 9.939, 7.606], [3.153, 5.842, 5.592], [3.023, 8.844, 0.081], [9.041, 3.408, 5.188], [5.747, 1.959, 6.778], [6.395, 7.675, 7.074], [0.308, 5.603, 4.73], [6.274, 6.351, 9.872]], "Zr": [[6.195, 9.504, 0.498], [1.671, 8.716, 4.791], [1.719, 3.405, 3.202], [8.418, 5.192, 7.45], [0.2, 0.765, 4.742], [9.907, 1.566, 9.045]]}}, "run_times": ["melt and quench on the learned potential PET-MAD-S 1.6 (with VASP's single points, to correct its pressure), 6 runs (99 to 102 atoms): 5,676 to 6,120 s each on 4 vCPUs (AMD EPYC).", "r²SCAN+rVV10 relaxation in VASP, 6 runs (99 to 102 atoms): 282 to 935 s each on 16 vCPUs (AMD EPYC).", "r²SCAN response to a field in VASP, 4 runs (99 to 102 atoms): 1,862 to 3,262 s each on 16 vCPUs (AMD EPYC).", "r²SCAN+rVV10 force constants in VASP, 4 runs (99 to 102 atoms): 615 to 816 s each on 16 vCPUs (AMD EPYC).", "r²SCAN+rVV10 elastic constants in VASP, 6 runs (99 to 102 atoms): 763 to 1,568 s each on 16 vCPUs (AMD EPYC, Intel Xeon).", "HSE06 levels in VASP, 4 runs (99 to 102 atoms): 232 to 270 s each on 16 vCPUs (AMD EPYC).", "r²SCAN optical spectrum in VASP, 4 runs (99 to 102 atoms): 594 to 1,297 s each on 16 vCPUs (AMD EPYC, Intel Xeon)."]}